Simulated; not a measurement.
{"formula": "La3SbO3", "space_group": "C2/m", "property": "point defect", "of": {"defect": "Mg on La's site", "site": ["La", "4i", 0.1279, 0, 0.8989]}, "method": {"name": "r²SCAN supercell at one k-point, searched from several starting structures in PBEsol, corrected for its size, and set against HSE06's band edges", "program": "VASP 6.6.1, with our DFT code for the band edges and the permittivity, and pydefect 0.10.1 for the correction", "known_error": "Twenty-four acceptors' levels were 0.26 eV from measured ones on average, and mostly too deep; formation energies were 0.5 eV off for Schottky and Frenkel pairs, nearly all in halides, and a like calculation of neutral oxygen vacancies was 0.8 eV off."}, "notes": ["O₂ is taken as no richer than at 1000 K and 1 bar, and all else is at 0 K.", "Only the nearest neighbours are listed, so longer bonds may be left out."], "caution": "Some of these results are doubtful; see the notes after them.", "structure": {"cell": {"a": 13.893, "b": 4.123, "c": 12.379, "beta": 118.66}, "sites": [["La", "4i", 0.1192, 0, 0.4442], ["La", "4i", 0.1279, 0, 0.8989], ["La", "4i", 0.3462, 0, 0.7933], ["Sb", "4i", 0.377, 0, 0.317], ["O", "4i", 0.064, 0, 0.2024], ["O", "4i", 0.3104, 0, 0.589], ["O", "4i", 0.3392, 0, 0.9883]], "relaxed_in": "r²SCAN", "starting_structure": "a measured one from the Crystallography Open Database"}, "values": {"host_band_gap_eV": 1.3, "stable_charges": [0, -1], "further_charges_may_be_stable": true, "transition_levels": [{"charges": "0/-1", "above_valence_band_eV": null, "below_conduction_band_eV": null}], "formation_energy_with_fermi_level_at_valence_band_top_eV": {"0": null, "-1": 1.54}, "formation_energy_with_fermi_level_in_mid_gap_eV": 0.89, "growth_for_these_energies": {"favours_the_defect": "most", "chemical_potentials_from_elements_at_0_K_eV": {"Mg": -0.92, "La": -1.74}, "in_equilibrium_with": ["solid La₂SbO₂ from our own calculations", "solid MgO from the Materials Project"]}}, "ground_state": {"method": "r²SCAN", "program": "our DFT code", "energy_above_hull_meV_per_atom": 0, "magnetic_order": "none"}, "notes_on_the_results": {"notes": ["Charges from +1 to −1 were calculated, in a supercell of 70 atoms whose images lie 12.4 Å apart. There, at one mean-value k-point, away from Γ, VASP relaxed eleven defect structures with PBEsol, and then, with r²SCAN, the best at each charge that the defect held. A relaxation stops, often at its first step in the second functional, once it is predicted to gain under 4 meV more in the first or 8 meV in the second, and that gain is counted. One that runs out of steps may have up to 50 meV left. The size correction (after Kumagai and Oba) uses a static permittivity of 23 to 31 by axis. Of three sites it is on the one that is lowest at a charge of −1, by 0.28 and 0.62 eV in PBEsol. Its other charges were started only there, and on another site its levels may differ.", "Aligned by the mean electrostatic potential, HSE06's valence-band top lies 0.09 eV below r²SCAN's, and its conduction-band bottom 0.21 eV above r²SCAN's, whose gap is 0.99 eV with the supercell's settings. These values leave out spin–orbit coupling, which narrows the ground state's gap by 0.03 eV. Unless it is said below, a deep level stays put while those edges move, so its depth changes by that edge's shift.", "The level (0/−1) isn't settled: at a charge of 0, not every starting structure settled in the search for a distortion that traps its hole. It isn't known whether the defect can turn positive.", "At a charge of −1, it has 2 O at 1.98 to 2.07 Å and 2 Sb at 2.87 to 3.15 Å, where La had 4 O at 2.34 to 2.59 Å and 2 Sb at 3.35 Å (of which 2 O are now 3.40 to 3.92 Å away), and lies 0.7 Å off the site, and one O atom has moved 0.9 Å away from the defect's site.", "Much of the conduction-band bottom lies on La, whose 4f levels r²SCAN misplaces, so the defect's levels are less sure than usual.", "These further numbers aren't settled. With a calculated band mass of 0.39 free-electron masses, a hydrogen-like model would bind the hole at a charge of 0 by under 0.01 eV.", "These numbers aren't settled, and are only for information. With the Fermi level at the valence-band top, the formation energy came out at 1.53 eV or less at a charge of 0. A bound isn't a run's energy, but that of the next charge with a weakly bound carrier added.", "The remaining notes are on the crystal's structure and ground state.", "At its size, the gap in r²SCAN is typically 20 to 40% too narrow, by our tests, and can be under half the real one."]}, "run_times": {"this_property": ["Our DFT code, HSE06 single point with band energies (14 atoms, 54 k-points, bands at 4 k-points): 6.5 min on 16 vCPUs (AMD EPYC).", "Our DFT code, r²SCAN single point with band energies (14 atoms, 100 k-points, bands at 4 k-points): 23 s on 4 vCPUs (AMD EPYC).", "Our DFT code, r²SCAN DFPT Γ-point phonons, permittivity and Born charges with their ground state (14 atoms, 80 k-points, 405-point k-mesh for the density and further k-points of its own for the field's response): 3.0 min on 16 vCPUs (AMD EPYC).", "pydefect, finite-size charge corrections, 9 runs: 2 to 3 s each on 4 vCPUs, summing to 20 s.", "Its runs, timed or not, include those on the perfect crystal, and any on an element, but not those behind its hull of competing phases."]}}